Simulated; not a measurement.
{"formula": "Rb2Ce2US6", "space_group": "C2/m", "property": "band gap", "method": {"name": "HSE06, without phonons or spin–orbit coupling", "program": "dft", "known_error": "We have no test on such magnets, and in our tests on four magnetic dioxides of actinides HSE06 missed the measured gap by 0.3 eV on average."}, "notes": ["Whether the gap is direct is judged in the zone of the magnetic cell, which is twice as large as the crystal's primitive cell and folds its bands.", "Spin–orbit coupling, which is left out, splits a partly filled f shell, and may change this gap markedly.", "The remaining notes are on the crystal's structure and ground state.", "r²SCAN leaves the 4f electron of trivalent Ce at the Fermi level, which can make an insulator a metal. A partly filled 4f shell has several states in r²SCAN, and a calculation can end in one that is up to 0.1 eV per atom above the lowest.", "A partly filled 5f shell has several states in r²SCAN, and a calculation can end in one that is up to 0.1 eV per atom above the lowest, with another gap and another ranking of the magnetic orders.", "The ground state's moments on uranium are the spins alone, without the orbital moments that spin–orbit coupling brings. The real moments on uranium, and their order, may be quite different, or they may vanish.", "r²SCAN puts the filled 5f levels of uranium too high and the empty ones too low, so the real gap may be much wider than r²SCAN's.", "r²SCAN+rVV10 can choose the wrong magnetic order, or give one to a crystal that really has none."], "caution": "The crystal's structure or ground state is in some doubt; see the notes after the results.", "values": {"band_gap_eV": 2.73, "gap_type": "indirect, but nearly direct", "least_direct_gap_eV": 2.74, "band_gap_with_spin_orbit_eV": null}, "structure": {"cell": {"a": 7.237, "b": 12.479, "c": 8.059, "beta": 107.66}, "sites": [["Rb", "4g", 0, 0.1701, 0], ["Ce", "4h", 0, 0.3341, 0.5], ["U", "2c", 0, 0, 0.5], ["S", "4i", 0.2511, 0, 0.3091], ["S", "8j", 0.2231, 0.1615, 0.6907]], "relaxed_in": "r²SCAN+rVV10", "starting_structure": "a calculated one from the Alexandria database"}, "ground_state": {"method": "r²SCAN+rVV10", "program": "dft", "energy_above_hull_meV_per_atom": 34, "band_gap_eV": 0.27, "band_gap_with_spin_orbit_eV": 0.33, "magnetic_order": "antiferromagnetic"}, "notes_on_the_results": {"notes": ["HSE06 with spin–orbit coupling isn't set up here for magnets. The change that the coupling makes in r²SCAN+rVV10 would leave a gap of 2.79 eV, but what it does to this partly filled shell there needn't hold in HSE06.", "The remaining notes are on the crystal's structure and ground state.", "In its magnetic order, a distortion strains the crystal by up to 0.3%, which is averaged out in the structure that is given."]}, "run_times": {"this_property": ["HSE06 single point with band energies, with its SCF unconverged, 2 runs (22 atoms, 18 k-points, bands at 6 k-points, spin-polarised): 2.3 to 3.8 min each on 32 vCPUs (AMD EPYC).", "PBEsol+U single point, with its SCF unconverged (22 atoms, 4 k-points, spin-polarised): 3.0 min on 4 vCPUs (AMD EPYC).", "PBEsol+U single point, 2 runs (22 atoms, 4 k-points, spin-polarised): 16 s to 3.4 min each on 4 vCPUs (AMD EPYC).", "PBEsol+U search for the lowest filling of the orbitals (22 atoms, 4 k-points, spin-polarised, light settings): 3.9 min on 4 vCPUs (AMD EPYC).", "HSE06 single point with band energies (22 atoms, 18 k-points, bands at 6 k-points, spin-polarised): 35 min on 32 vCPUs (Intel Xeon).", "Together these used 23 vCPU-hours."]}}